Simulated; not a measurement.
{"reaction": "[WO₂(C₂HO₄)(C₂O₄)(OH)]²⁻ + C₂H₂O₄ ⇌ [WO(C₂O₄)₃]²⁻ + 2 H₂O", "what": "Exchange of hydroxide, oxide or water for C₂H₂O₄, to give W(VI) with 3 × oxalate, at a net charge of −2", "ligand": {"name": "oxalate", "as_a_neutral_molecule": "C₂H₂O₄", "SMILES_without_its_movable_protons,_and_with_its_donors_numbered": "[O-:1]C(=[O:2])C([O-:3])=[O:4]"}, "about": "An equilibrium in water at 25 °C and infinite dilution, of the sort that decides what wet etches, cleans and polishes dissolve and keep in solution. A complex here has one central atom, and is given in its lowest form found, with whatever number of bound waters that has. Ions and ligands are crossed to fill series, so many of these species would really precipitate, polymerise or react further, or form too slowly to be seen, and none of that is considered.", "series": ["Exchange of hydroxide, oxide or water for C₂H₂O₄, to give M(VI) with 3 × oxalate, at a net charge of −2", "Exchange of hydroxide, oxide or water for L, with a charge of 0, to give W(VI) with 3 × L, at a net charge of −2", "Exchange of hydroxide, oxide or water for C₂H₂O₄, to give W(VI) with n × oxalate, at a net charge of −2", "Exchange of hydroxide, oxide or water for C₂H₂O₄, to give W(VI) with 3 × oxalate, at a net charge of q"], "method": {"solvent": "There are two models of the water, both inside a continuum. The fuller one gives each solute 12 explicit outer waters, beyond any that are bound to its centre. The other has no outer waters. The continuum has no hydrogen bonds, and hydrates small or highly charged ions too weakly, so without outer waters a reaction that neutralises charge is often too favourable by many powers of ten.", "structures": "The learned potential OrbMol-v2, with a cheap continuum and corrections from DFT, searched the number of bound waters, the donors, the protons' places, the shape and the conformation. The lowest forms were then relaxed in B3LYP-D4 by PySCF, in C-PCM water with SMD's radii, with def2-SVP on H to F, def2-TZVP on heavier atoms (less the main groups' f functions), and diffuse functions on N, chalcogens and halogens. They were ranked by their free energy in ωB97M-V, the main method, less 8 kJ/mol for each bound water, which is our estimate of its gain from outer waters. The lowest was given outer waters, as were any close second and any likely form with one or two more bound waters, which may last only among outer ones. The lowest of those was then taken, by that method and the potential's vibrations, or by DFT's own where those were in doubt. It's used in every method. The model with no outer waters uses the form from which that cluster was begun, which needn't be its own lowest. Except under its clusters, a species is described below as it is with no outer waters.", "outer_waters": "The learned potential searched about 250 arrangements of the outer waters on that form, and B3LYP-D4 relaxed the whole of the likeliest cluster in which the solute keeps its protons and ligands. Its vibrations are from one-sided differences of DFT's forces, less the potential's estimate of their anharmonic error. A solute X has the chemical potential of X(H₂O)₁₂, less that of (H₂O)₁₂ at a twelfth of the liquid's concentration. One minimum so stands for the liquid's many arrangements. Bound waters may come off as it relaxes, which leaves more than 12 outer ones, and those further ones are subtracted at water's own chemical potential. The solute's conformation isn't searched again among the waters, so it may keep an inner hydrogen bond that they would really open. A free ligand, or an ion with only water's ligands, usually has the mean of two or three independent searches. Any CCSD(T) value with outer waters is ωB97M-V's, plus what CCSD(T) changes in the reaction without them, in which each proton is for this counted as H₃O⁺ less H₂O. There is none if a species has another form among the waters.", "free_energies": "All methods share the terms for nuclear motion: a rigid rotor with B3LYP-D4's unscaled harmonic vibrations, from differences of its forces, with Grimme's free-rotor entropy for modes under about 100 cm⁻¹. Small imaginary wavenumbers, which waters' nearly free turns often give, count as real. The terms include the spin's multiplicity and the symmetry number, which for a complex and its clusters is that of its donors on the nearest ideal polyhedron, halved if it's chiral and its ligand isn't. A linear complex has the whole molecule's, if that is larger. Other forms, conformers and orbital degeneracy aren't counted. Solutes are at 1 mol/L, and water is the pure liquid.", "stand_ins": "So it searched again, with a closed-shell element standing in for the centre, for the forms and outer waters of [WO₂(C₂HO₄)(C₂O₄)(OH)]²⁻, and for the forms and outer waters of [WO(C₂O₄)₃]²⁻. DFT relaxed both results with the real element, and the second was taken if it was clearly lower or a new form.", "energies": "Final energies are single points by PySCF, in the def2-TZVPD basis with density fitting, in SMD's continuum of water at 25 °C, with SMD18's radii for Br and I and at least 2 Å for each metal. Elements past Kr have def2's scalar-relativistic core potentials, and there is no other relativity, no spin–orbit coupling and no counterpoise correction. The second continuum is C-PCM, with 1.2 times the van der Waals radii (1.32 Å for H, and at least 2.4 Å for metals) and no surface tensions. The values in a vacuum are on the same structures. There most ions with two or more negative charges don't bind their last electrons, which only the basis holds in. ", "water": "With outer waters, a water molecule's chemical potential is the step from (H₂O)₁₂ to (H₂O)₁₃, by the means of about 16 searches of each. Without them, it's that of one molecule in the continuum, at 55.34 mol/L.", "properties": "Charges, spins and Wiberg's bond orders are of ωB97M-V's orbitals in SMD, in intrinsic atomic orbitals that are built on the free atoms' Hartree–Fock orbitals. The frontier levels are that calculation's too, where the lowest empty one is often a diffuse state, and the dipole is about the centre of mass.", "tests": "Of 464 species that were searched again with twice the starts, 13 came out over 14 kJ/mol lower with outer waters, which is 2.5 powers of ten in a constant, and 13 as much higher. The largest fall was 25 kJ/mol. Of 925 searches of outer waters on ions that had several, 1 ended over 25 kJ/mol above their middle one, or the lower of two. Such a stray is left out, but wouldn't be noticed in a complex with a ligand, which nearly always has only one. In 189 reactions with no outer waters, ωB97M-V/def2-QZVPPD was 2.9 kJ/mol from the main method on average (4.2% of their free energies' mean size). In 189 reactions with no outer waters, ωB97M-V by Psi4 was 0.9 kJ/mol from the main method on average (1.3% of their free energies' mean size).", "runs": "The runs below include those on rival forms, whose warnings needn't apply to the forms that are used."}, "free_energy's_parts_kJ_per_mol": {"ωB97M-V energy in a vacuum": -82.4, "ωB97M-V SMD solvation": 80.2, "B3LYP-D4 nuclear motion, with spin and symmetry": -6.7, "total with no outer waters": -8.9, "ωB97M-V change to the model with outer waters": 32.0, "total with 12 outer waters": 23.1}, "species": [{"species": "[WO₂(C₂HO₄)(C₂O₄)(OH)]²⁻", "spin": "singlet", "coordination_number": 6, "shape": "distorted octahedral", "opposite_each_other": ["O and carboxyl O of C₂HO₄", "O and carboxyl O of C₂O₄", "OH and carboxyl O of C₂O₄"], "bonds_to_the_centre": [{"donor": "carboxyl O of C₂O₄", "B3LYP-D4_lengths_Å": [2.08, 2.184], "ωB97M-V_bond_orders": [0.47, 0.33]}, {"donor": "carboxyl O of C₂HO₄", "B3LYP-D4_lengths_Å": [2.299], "ωB97M-V_bond_orders": [0.24]}, {"donor": "O", "B3LYP-D4_lengths_Å": [1.736, 1.746], "ωB97M-V_bond_orders": [1.68, 1.6]}, {"donor": "OH", "B3LYP-D4_lengths_Å": [1.905], "ωB97M-V_bond_orders": [0.86]}], "ωB97M-V_charges_e": {"W": 2.04, "C₂O₄": -1.39, "C₂HO₄": -0.74, "O, on average": -0.73, "OH": -0.44}, "the_ligands'_movable_protons_are_on": {"carboxyl O": 1}, "most_positive_proton": {"on": "O", "ωB97M-V_charge_e": 0.433, "B3LYP-D4_bond_length_Å": 0.982}, "ωB97M-V_levels_eV": {"highest filled": -10.092, "lowest empty": 0.516}, "ωB97M-V_dipole_D": 9.85, "ωB97M-V_SMD_solvation_energy_kJ_per_mol": -709.2, "B3LYP-D4_zero_point_energy_kJ_per_mol": 220.7, "symmetry_number": 0.5, "searched": {"relaxations by the learned potential": 616, "constitutions ranked by DFT": 64, "forms that DFT began to relax": 18}, "other_forms": [{"form": "[WO₂(C₂O₄)₂]²⁻", "spin": "singlet", "shape": "octahedral", "donors": {"carboxyl O of C₂O₄": 4, "O": 2}}], "forms_compared_with_outer_waters": {"about": "Each is from its own search, and as DFT left it. Their free energies are by ωB97M-V and the learned potential's vibrations, and are unsure by about 10 kJ/mol. ", "forms": [{"form": "[WO₂(C₂HO₄)(C₂O₄)(OH)]²⁻", "spin": "singlet", "shape": "octahedral", "donors": {"carboxyl O of C₂O₄": 2, "carboxyl O of C₂HO₄": 1, "O": 2, "OH": 1}, "the_ligands'_movable_protons_are_on": {"carboxyl O": 1}, "free_energy_kJ_per_mol": 0}, {"form": "[WO₂(C₂O₄)₂]²⁻", "spin": "singlet", "shape": "octahedral", "donors": {"carboxyl O of C₂O₄": 4, "O": 2}, "free_energy_kJ_per_mol": 11}]}, "its_clusters_with_outer_waters": [{"hydrogen_bonds_given_to_the_outer_waters": 0, "hydrogen_bonds_taken_from_them": 10, "ωB97M-V_charge_on_them_e": -0.39, "B3LYP-D4_bonds_to_the_centre_Å": {"carboxyl O of C₂O₄": [2.059, 2.166], "carboxyl O of C₂HO₄": [2.282], "O": [1.734, 1.754], "OH": [1.916]}, "ωB97M-V_chemical_potential_less_that_with_no_outer_waters_kJ_per_mol": -2.7}]}, {"species": "C₂H₂O₄", "spin": "singlet", "the_ligands'_movable_protons_are_on": {"carboxyl O": 2}, "most_positive_proton": {"on": "O", "ωB97M-V_charge_e": 0.444, "B3LYP-D4_bond_length_Å": 0.978}, "ωB97M-V_most_negative_donor's_charge_e": -0.55, "ωB97M-V_levels_eV": {"highest filled": -10.83, "lowest empty": 0.26}, "ωB97M-V_dipole_D": 4.28, "ωB97M-V_SMD_solvation_energy_kJ_per_mol": -45.9, "B3LYP-D4_zero_point_energy_kJ_per_mol": 126.8, "symmetry_number": 1, "searched": {"relaxations by the learned potential": 176, "constitutions ranked by DFT": 1, "forms that DFT began to relax": 4}, "its_clusters_with_outer_waters": [{"hydrogen_bonds_given_to_the_outer_waters": 2, "hydrogen_bonds_taken_from_them": 3, "ωB97M-V_charge_on_them_e": 0.19, "ωB97M-V_chemical_potential_less_that_with_no_outer_waters_kJ_per_mol": -1.9}, {"hydrogen_bonds_given_to_the_outer_waters": 2, "hydrogen_bonds_taken_from_them": 2, "ωB97M-V_charge_on_them_e": 0.16, "ωB97M-V_chemical_potential_less_that_with_no_outer_waters_kJ_per_mol": -6.9}, {"hydrogen_bonds_given_to_the_outer_waters": 2, "hydrogen_bonds_taken_from_them": 4, "ωB97M-V_charge_on_them_e": 0.23, "ωB97M-V_chemical_potential_less_that_with_no_outer_waters_kJ_per_mol": -8.8}]}, {"species": "[WO(C₂O₄)₃]²⁻", "spin": "singlet", "coordination_number": 7, "shape": "pentagonal bipyramidal", "opposite_each_other": ["O and carboxyl O of C₂O₄"], "bonds_to_the_centre": [{"donor": "carboxyl O of C₂O₄", "B3LYP-D4_lengths_Å": [2.042, 2.043, 2.068, 2.097, 2.1, 2.115], "ωB97M-V_bond_orders": [0.57, 0.57, 0.54, 0.51, 0.51, 0.4]}, {"donor": "O", "B3LYP-D4_lengths_Å": [1.706], "ωB97M-V_bond_orders": [1.91]}], "ωB97M-V_charges_e": {"W": 2.13, "C₂O₄, on average": -1.2, "O": -0.52}, "ωB97M-V_levels_eV": {"highest filled": -10.289, "lowest empty": -0.609}, "ωB97M-V_dipole_D": 6.16, "ωB97M-V_SMD_solvation_energy_kJ_per_mol": -613.3, "B3LYP-D4_zero_point_energy_kJ_per_mol": 220.5, "symmetry_number": 1, "searched": {"relaxations by the learned potential": 792, "constitutions ranked by DFT": 64, "forms that DFT began to relax": 18}, "other_forms": [{"form": "[WO₂(C₂HO₄)₂(C₂O₄)]²⁻", "spin": "singlet", "shape": "octahedral", "donors": {"carboxyl O of C₂HO₄": 2, "carboxyl O of C₂O₄": 2, "O": 2}, "the_ligands'_movable_protons_are_on": {"carboxyl O": 2}}, {"form": "[WO(C₂HO₄)(C₂O₄)₂(OH)]²⁻", "spin": "singlet", "shape": "pentagonal bipyramidal", "donors": {"carboxyl O of C₂HO₄": 1, "carboxyl O of C₂O₄": 4, "O": 1, "OH": 1}, "the_ligands'_movable_protons_are_on": {"carboxyl O": 1}}], "B3LYP-D4_harmonic_wavenumbers_cm⁻¹": "33 41 47 54 70 105 114 146 151 176 212 239 258 262 281 286 297 321 322 330 350 362 380 474 475 483 552 579 589 607 611 625 782 783 797 844 845 847 899 915 938 987 1235 1249 1254 1351 1364 1394 1731 1742 1744 1756 1778 1804", "B3LYP-D4_atoms_Å": "W 0.000 0.000 0.000; O -2.062 -0.384 0.030; C -2.919 0.415 -0.528; O -4.122 0.243 -0.585; C -2.210 1.643 -1.125; O -0.917 1.572 -0.929; O -2.779 2.548 -1.696; O -0.363 -1.581 1.282; C -0.611 -1.366 2.543; O -0.829 -2.236 3.367; C -0.606 0.147 2.914; O -0.350 0.893 1.885; O -0.825 0.527 4.051; O 1.816 -0.601 0.867; C 2.896 0.110 0.764; O 3.985 -0.174 1.226; C 2.627 1.395 -0.039; O 1.374 1.452 -0.417; O 3.466 2.235 -0.282; O 0.235 -1.032 -1.338", "its_clusters_with_outer_waters": [{"hydrogen_bonds_given_to_the_outer_waters": 0, "hydrogen_bonds_taken_from_them": 6, "ωB97M-V_charge_on_them_e": -0.27, "B3LYP-D4_bonds_to_the_centre_Å": {"carboxyl O of C₂O₄": [2.037, 2.045, 2.076, 2.084, 2.106, 2.127], "O": [1.7]}, "ωB97M-V_chemical_potential_less_that_with_no_outer_waters_kJ_per_mol": 5.3}], "the_first_cluster's_B3LYP-D4_atoms_Å": "W 0.000 0.000 0.000; O -2.033 -0.008 0.459; C -2.848 0.886 -0.007; O -4.051 0.916 0.190; C -2.095 1.929 -0.838; O -0.819 1.655 -0.880; O -2.624 2.892 -1.358; O -0.372 -1.498 1.389; C -0.364 -1.235 2.658; O -0.594 -2.048 3.540; C -0.027 0.251 2.973; O 0.177 0.939 1.901; O 0.021 0.663 4.123; O 1.827 -0.896 0.543; C 2.962 -0.387 0.191; O 4.061 -0.878 0.399; C 2.767 0.954 -0.530; O 1.487 1.226 -0.661; O 3.667 1.670 -0.904; O -0.164 -1.092 -1.292; O 1.687 1.214 -4.197; H 1.577 2.052 -3.672; H 2.091 1.478 -5.037; O 2.687 -0.987 -2.836; H 2.455 -0.156 -3.307; H 3.662 -0.985 -2.719; O -1.517 -4.535 2.523; H -1.187 -3.691 2.899; H -1.748 -5.072 3.295; O 5.412 -1.049 -2.135; H 5.900 -0.251 -2.388; H 5.166 -0.902 -1.200; O 0.879 -2.739 -3.861; H 1.229 -3.157 -4.661; H 1.629 -2.200 -3.503; O 1.325 3.362 -2.605; H 0.442 3.750 -2.813; H 1.182 2.804 -1.818; O -3.185 -2.525 -1.341; H -3.782 -2.317 -0.583; H -3.656 -3.199 -1.852; O -0.595 -0.398 -4.426; H -0.167 -1.267 -4.258; H 0.148 0.241 -4.347; O -4.764 -1.754 0.810; H -4.641 -0.787 0.701; H -5.712 -1.903 0.678; O -1.157 4.413 -3.187; H -1.440 4.120 -4.066; H -1.705 3.892 -2.560; O 0.597 3.421 4.353; H 0.518 3.627 5.296; H 0.397 2.462 4.292; O -2.839 -0.113 -2.766; H -2.936 -0.970 -2.296; H -2.020 -0.207 -3.303"}], "run_times": ["a search by a learned potential (OrbMol-v2, with a cheap continuum), with single points and forces by B3LYP-D4 in C-PCM water in PySCF, 2 runs (24 to 29 atoms): 1,056 to 1,451 s each on 16 vCPUs (AMD EPYC).", "relaxation of the likeliest forms by B3LYP-D4 in C-PCM water, in PySCF, 3 runs (21 to 26 atoms): 581 to 1,371 s each on 16 vCPUs (AMD EPYC).", "a search by a learned potential (OrbMol-v2, with a cheap continuum and a closed-shell stand-in for the centre), with single points and forces by B3LYP-D4 in C-PCM water in PySCF, 2 runs (24 to 29 atoms): 1,308 to 1,701 s each on 16 vCPUs (AMD EPYC, Intel Xeon).", "relaxation of the likeliest forms by B3LYP-D4 in C-PCM water, in PySCF (18 atoms): 806 s on 8 vCPUs (AMD EPYC).", "a search by a learned potential (OrbMol-v2, with a cheap continuum), with single points by B3LYP-D4 in C-PCM water in PySCF, 2 runs (3 to 8 atoms): 18 to 63 s each on 8 vCPUs (AMD EPYC).", "relaxation of the likeliest forms by B3LYP-D4 in C-PCM water, in PySCF, 2 runs (3 to 8 atoms): 17 to 76 s each on 4 vCPUs (AMD EPYC).", "vibrations by B3LYP-D4 in C-PCM water, in PySCF, 2 runs (3 to 8 atoms): 5 to 92 s each on 4 vCPUs (AMD EPYC).", "def2-TZVPD single points in PySCF, in four functionals in SMD water, and in ωB97M-V also in C-PCM and a vacuum, 7 runs (3 to 15 atoms): 11 to 950 s each on 4 vCPUs (AMD EPYC).", "def2-TZVPD single points in PySCF, in four functionals in SMD water, and in ωB97M-V also in C-PCM and a vacuum, 7 runs (18 to 23 atoms): 533 to 1,771 s each on 8 vCPUs (AMD EPYC).", "vibrations by B3LYP-D4 in C-PCM water, in PySCF, 5 runs (15 to 23 atoms): 323 to 1,643 s each on 16 vCPUs (AMD EPYC, Intel Xeon).", "a search for forms with more bound waters by a learned potential (OrbMol-v2, with a cheap continuum), with single points by B3LYP-D4 in C-PCM water in PySCF (21 atoms): 114 s on 8 vCPUs (AMD EPYC).", "a search of outer waters by a learned potential (OrbMol-v2, with a cheap continuum), 6 runs (44 to 56 atoms): 553 to 1,024 s each on 32 vCPUs (AMD EPYC, Intel Xeon).", "relaxation with outer waters by B3LYP-D4 in C-PCM water, in PySCF, 5 runs (44 to 51 atoms): 292 to 1,509 s each on 16 vCPUs (AMD EPYC, Intel Xeon).", "a search of outer waters by a learned potential (OrbMol-v2, with a cheap continuum), with a closed-shell stand-in for the centre, 3 runs (51 to 56 atoms): 978 to 1,682 s each on 32 vCPUs (AMD EPYC, Intel Xeon).", "def2-TZVPD single points in PySCF, in three functionals in SMD water, 2 runs (51 to 54 atoms): 1,202 to 1,248 s each on 32 vCPUs (Intel Xeon).", "relaxation with outer waters by B3LYP-D4 in C-PCM water, in PySCF, 4 runs (54 to 56 atoms): 1,543 to 2,700 s each on 32 vCPUs (AMD EPYC, Intel Xeon).", "vibrations with outer waters by B3LYP-D4 in C-PCM water, in PySCF, 10 runs (44 to 56 atoms): 1,257 to 6,912 s each on 32 vCPUs (AMD EPYC, Intel Xeon).", "def2-TZVPD single points in PySCF, in three functionals in SMD water, 3 runs (44 atoms): 649 to 722 s each on 16 vCPUs (AMD EPYC, Intel Xeon).", "def2-TZVPD single points in PySCF, in three functionals in SMD water (56 atoms): 1,290 s on 60 vCPUs (AMD EPYC)."]}